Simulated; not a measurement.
{"formula": "MgMn6P4", "space_group": "P-6m2", "property": "phonon-limited electrical resistivity", "method": {"name": "An attempt at harmonic phonons and their coupling to each spin's electrons by linear response in PBEsol, without spin–orbit coupling, and then at the Boltzmann equation with the spins held as they came out, whose result our own script scales to the converged plasma energies", "program": "dft"}, "notes": ["Magnons and disorder of the spins are left out. They add to the resistivity and mix the two spins' currents, the more so the nearer the ordering temperature is, which isn't calculated here.", "These numbers are for spins that are held in order, which can itself make directions differ. If the real crystal orders only below 300 K, or not at all, then at 300 K its current isn't polarised, and any disordered moments may scatter more than the phonons do.", "It's in PBEsol since we don't run r²SCAN's linear response on magnets.", "The remaining notes are on the crystal's structure and ground state.", "A non-collinear magnetic order, of which none was calculated, may be lower.", "r²SCAN can give a metal moments that are too large, or that the real one lacks, and can choose the wrong order."], "caution": "Some of these results are doubtful; see the notes after them.", "values": {"resistivity_300K_microohm_cm": null}, "structure": {"cell": {"a": 6.961, "c": 3.364}, "sites": [["Mg", "1a", 0, 0, 0], ["Mn", "3j", 0.5335, 0.4665, 0], ["Mn", "3k", 0.2015, 0.7985, 0.5], ["P", "1c", "1/3", "2/3", 0], ["P", "3k", 0.8206, 0.1794, 0.5]], "relaxed_in": "r²SCAN", "starting_structure": "a calculated one, made by putting other elements into a structure from the Materials Project or the Crystallography Open Database and relaxing it with the learned potential PET-OMat"}, "ground_state": {"method": "r²SCAN", "program": "dft", "energy_above_hull_meV_per_atom": 25, "magnetic_order": "antiferromagnetic"}, "notes_on_the_results": {"notes": ["No value is given. PBEsol loses or turns 44% of its moments, so the response would be of another state than the ground state's. Either state may be the real one.", "It is a semimetal or a poor metal, with a plasma energy of 1.35 eV and 0.68 states per eV per atom in PBEsol for both spins together, whose few or slow carriers depend too much on the functional and the mesh. The run's numbers follow all the same. They may be far off.", "The DFT code relaxed the crystal again in PBEsol, starting from the ground state's magnetic order, where its volume is 8.2% smaller. The moments within its atoms' spheres are 45% below the ground state's. Linear response gave its harmonic phonons and their coupling to each spin's electrons, on a mesh that stands for a supercell 12 Å wide.", "With the spins held as they came out, the Boltzmann equation gives a perfect crystal 379 μΩ cm from phonons at 300 K, as the inverse of its mean conductivity. Its principal values are 274, 383 and 605. The mean free path, weighted by the current, is 1.18 nm. That is so short that a real crystal's resistivity would begin to saturate.", "Carriers, in PBEsol: those of each spin have a plasma energy of 0.96 eV and 0.34 states per eV per atom, with λ = 0.72 and λ_tr = 0.74. λ_tr counts each collision by how much it turns the current.", "The two spins conduct alike along every direction, so the current isn't polarised.", "By Drude's formula, the resistivity is scaled from the plasma energies on the Fermi surface's mesh to the converged ones. On half as many points along each axis of that mesh, it differs by up to 4%. For a spin that carries much of the current, the density of states on the mesh for the Fermi surface is 8% above the converged one, so λ is probably about as much too high. The phonons' own mesh wasn't refined. At q = (0, 0, 0.5), q = (0, 0.5, 0), q = (0, 0.5, 0.5), q = (0.25, 0, 0), q = (0.25, 0, 0.5) and q = (0.25, −0.5, 0) in the reciprocal axes of the cell that is given, where a distortion would double the magnetic cell, the phonons are merely interpolated, so an instability there could be missed.", "The remaining notes are on the crystal's structure and ground state.", "In its magnetic order, a distortion shifts atoms by up to 0.03 Å, which is averaged out in the structure that is given."], "on_the_method": {"known_error": "It leaves out magnons and disorder of the spins, and in our tests it gave 0.24 to 0.79 times the measured resistivities of seven magnets that are ordered at 300 K, and Fe's current a polarisation of 21%, against 77% measured in a film (arXiv:2412.20531). Those runs had passed the checks that this one failed."}}, "run_times": {"this_property": ["PBEsol single point (22 atoms, 36 k-points, spin-polarised): 26 s on 4 vCPUs (Intel Xeon).", "PBEsol single point (22 atoms, 330 k-points, spin-polarised): 27 s on 16 vCPUs (Intel Xeon).", "PBEsol relaxation (22 atoms, 128 k-points, spin-polarised, 7 steps): 60 s on 16 vCPUs (Intel Xeon).", "PBEsol DFPT electron–phonon coupling with its ground state and Boltzmann resistivity (22 atoms, 162 k-points, 6-point q-mesh, 3,072-point fine k- and q-mesh, spin-polarised): 4.6 h on 60 vCPUs (Intel Xeon).", "Together these used 274 vCPU-hours."]}}